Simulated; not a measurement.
{"formula": "Bi2AsTe", "space_group": "R-3m", "property": "phonon-limited electrical resistivity", "method": {"name": "An attempt at harmonic phonons and their coupling to the electrons by linear response in r²SCAN, without spin–orbit coupling", "program": "dft", "known_error": "In our tests, several metals that have been made had an imaginary phonon in PBEsol, and of the 48 that didn't, three had one in r²SCAN."}, "notes": ["The second relaxation and the linear response have no dispersion forces."], "values": {"resistivity_300K_microohm_cm": null}, "structure": {"cell": {"a": 4.495, "c": 20.328}, "sites": [["Bi", "6c", 0, 0, 0.2602], ["As", "3a", 0, 0, 0], ["Te", "3b", 0, 0, 0.5]], "relaxed_in": "r²SCAN+rVV10", "starting_structure": "a calculated one from the Alexandria database"}, "ground_state": {"method": "r²SCAN+rVV10", "program": "dft", "energy_above_hull_meV_per_atom": 95, "magnetic_order": "none"}, "notes_on_the_results": {"notes": ["No value is given. In r²SCAN it has an imaginary harmonic phonon, of 3.9i meV at q = (0, 0.2, 1) in the reciprocal axes of the cell that is given. The crystal may distort, or be held by its atoms' own motion, or the functional may be wrong. A mode this small can also come from too few k-points. In that phonon, As has 50% of the atoms' mean square displacement and Te 47%. That displacement is 63% in the plane of a and b and 37% along c. Of the mean square motion between As and its nearest neighbours (Bi), 36% is along the bonds and the rest across them. There were 2 runs, in which the phonons' mesh, the k-points and the Fermi surface's mesh stood for supercells of the following widths. At 12, 37 and 100 Å, a calculated phonon was imaginary, at 1.6i meV. At 15, 29 and 118 Å, a calculated phonon was imaginary, at 3.9i meV. For the linear response, the crystal was first relaxed again in r²SCAN, where its volume is 1.7% larger. Spin–orbit coupling is left out, which may matter with Bi.", "The remaining notes are on the crystal's structure and ground state.", "Spin–orbit coupling takes the ground state's density of states at the Fermi level from 0.54 to 0.41 per eV per atom."]}, "run_times": {"this_property": ["r²SCAN single point (4 atoms, 108 k-points): 6 s on 4 vCPUs (Intel Xeon 6975P-C).", "r²SCAN relaxation, 2 runs (4 atoms): 7 s (338 k-points, 4 steps) and 18 s (2,048 k-points, 3 steps) on 4 vCPUs (AMD EPYC 9R45).", "r²SCAN DFPT electron–phonon coupling with its ground state, Boltzmann resistivity and Eliashberg equations, completed despite an imaginary phonon (4 atoms, 432 k-points, 16-point q-mesh, 8,192-point fine k- and q-mesh): 3.9 min on 60 vCPUs (Intel Xeon).", "r²SCAN DFPT electron–phonon coupling with its ground state, Boltzmann resistivity and Eliashberg equations, stopped early after an imaginary phonon (4 atoms, 200 k-points, 25-point q-mesh): 55 s on 16 vCPUs (AMD EPYC).", "Together these used 4.1 vCPU-hours."]}}